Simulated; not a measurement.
{"formula": "Ti3NiGa2C", "space_group": "Fd-3m", "property": "optical response and colour of a metal", "method": {"name": "r²SCAN", "program": "dft", "known_error": "In our tests on 21 metals, its reflectance near 633 nm missed the measured one by 4 percentage points in the median, but by 19 to 28 in copper, TiN and AuAl₂, and in an earlier test by 38 in VN."}, "notes": ["The spectrum is that of independent particles, without local fields or spin–orbit coupling. The free electrons' damping isn't calculated, but taken as 0.1 eV. The transitions between bands are smeared by 0.1 eV, and their lifetimes, which would smooth peaks and dips, are left out.", "A reflectance is a flat surface's at normal incidence, and the colour is that of its mirror reflection in daylight. They and ε are means over polarisations. The film is free-standing and has that mean ε, and the sunlight is AM1.5G. The sphere is far smaller than the wavelength, and a value for a range is a mean over photon energy.", "The lowest plasmon is taken as the first energy at which ε₁ rises through zero with an ε₂ under 2, or under 5 if that zero is sharp. The strongest peak of energy loss can lie far higher. Over 8 eV ε₁ often grazes zero, so the plasmon can be many eV wide, and another zero could have counted. Its energy hasn't been tested against measurement."], "values": {"unscreened_plasma_energy_of_free_electrons_eV": 1.75, "lowest_plasmon_eV": 17.54, "interband_onset_eV": null, "reflectance_percent": {"450 nm": 44, "550 nm": 46, "633 nm": 53, "650 nm": 54}, "permittivity_at_633_nm": {"ε1": 0.42, "ε2": 19}, "interband_ε2": {"0.5 eV": 62, "0.75 eV": 43, "1 eV": 34, "1.25 eV": 29, "1.5 eV": 26, "2 eV": 19, "3 eV": 12, "5 eV": 13}, "colour_CIELAB": {"L*": 75, "a*": 3, "b*": 4, "C*": 5}, "sunlight_absorbed_by_an_opaque_piece_percent": 47, "daylight_through_a_10_nm_film_percent": 28, "absorption_of_a_small_sphere_in_water_um2_per_um3": {"400 to 700 nm": 15, "700 to 1350 nm": 4.9}, "mean_interband_ε2_from_800_to_2500_nm": 37}, "structure": {"origin_choice": 2, "cell": {"a": 11.349}, "sites": [["Ti", "48f", 0.434, 0.125, 0.125], ["Ni", "16c", 0, 0, 0], ["Ga", "32e", 0.2092, 0.2092, 0.2092], ["C", "16d", 0.5, 0.5, 0.5]], "relaxed_in": "r²SCAN", "starting_structure": "a guess, made by putting other elements into another crystal's structure, and relaxing or resizing it with learned potentials"}, "ground_state": {"method": "r²SCAN", "program": "dft", "energy_above_hull_meV_per_atom": 0, "magnetic_order": "none"}, "notes_on_the_results": {"notes": ["The mean ε₁ first rises through zero at 0.21 eV, but with an ε₂ of 140 that is too damped to count as a plasmon. The lowest zero that is sharp, or has little loss, is the plasmon at 17.54 eV.", "Up to 8 eV, the mean ε₂ of the transitions between bands has a local peak of 13 at 5.0 eV. It is already over 1 at 0.3 eV, the lowest energy that is looked at, so no onset is given. A clear window, in which it stays under 1 just above the plasmon, is looked for only where the plasmon lies under 5 eV.", "The absorption of a small sphere of it in water has no strong, clear peak between 0.5 and 5 eV, but rises to 37 μm² per μm³ by 5 eV. The sphere's plasmon needs ε₁ near −3.5 and a small ε₂."]}, "run_times": {"this_property": ["r²SCAN single point with independent-particle optics (28 atoms, 6×6×6 k-mesh, 365 bands, k·p interpolation between the k-points): 5.7 min on 4 vCPUs (Intel Xeon)."]}}